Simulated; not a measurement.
{"formula": "EuTl3", "space_group": "Pm-3m", "property": "altermagnetism and spin splitting", "method": {"name": "r²SCAN", "program": "dft", "known_error": "Its classing of a given order agreed with a second analysis for all 137 antiferromagnets in our tests, so it is as sure as the calculated order and structure."}, "notes": ["In the calculated order, spins are opposed in all of the Eu–Eu pairs at 4.85 Å and in none at 6.86 Å. The real crystal's pattern can be another.", "The values leave out spin–orbit coupling.", "The remaining notes are on the crystal's structure and ground state.", "r²SCAN puts Eu's filled 4f levels too high, which narrows the gap of a compound of divalent Eu or closes it, and its volume can be 5% too small.", "r²SCAN can choose the wrong magnetic order in a metal."], "values": {"is_altermagnet": false, "largest_spin_moment_within_a_sphere_μB": 6.92}, "structure": {"cell": {"a": 4.851}, "sites": [["Eu", "1a", 0, 0, 0], ["Tl", "3c", 0, 0.5, 0.5]], "relaxed_in": "r²SCAN", "starting_structure": "a calculated one from the Materials Project"}, "ground_state": {"method": "r²SCAN", "program": "dft", "energy_above_hull_meV_per_atom": 0, "magnetic_order": "antiferromagnetic"}, "notes_on_the_results": {"notes": ["It isn't an altermagnet, since a translation takes one spin's atoms to the other's, which makes the two spins' bands the same at every k-point. None of the orders that were searched is one."]}}